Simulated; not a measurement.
{"formula": "BaTi4O9", "space_group": "Pmmn", "property": "band gap's change with temperature", "method": {"name": "the non-adiabatic theory of Allen, Heine and Cardona, with r²SCAN's electrons and harmonic phonons from displaced atoms in a supercell", "program": "VASP 6.6.1, with our DFT code for the Born charges and the electronic permittivity; UPET 0.3.1 for the learned potentials; phonopy 4.13.0 to test the phonons; and our own scripts for the force constants, the longest polar waves and Fröhlich's estimate", "known_error": "In our tests on tetrahedral group IV, III–V and II–VI semiconductors, 12 slopes near 300 K were typically 12% off measurement, mostly too gentle, and 15 zero-point shifts 40% off (most against the values in Miglio et al., arXiv:2011.12765), mostly too large in size, but other crystals may err far more: in LiH the method missed nearly all of the gap's measured fall from 0 to 300 K."}, "notes": ["Each shift, and each change of the cell, is from the static crystal, whose atoms are at rest. A band edge's shift is positive upward in energy. The edges' wave vectors are the ground state's, and a real or warm crystal may order its valleys otherwise. Excitons, spin–orbit coupling and the phonons' anharmonicity are left out.", "The phonons were calculated in one supercell, of 112 atoms and with one wave vector for its electrons, and interpolated to a mesh of 20×8×12, with a correction for longer polar waves.", "A broadening of the levels by 20 meV leaves the polar phonons' part of the slope unsure by about 20%, and usually too steep.", "Fröhlich's binding, αħω, is what the field of the polar phonons alone would give a carrier at its band edge, and is only for comparison. Its mass is the square of the mean of √m over directions and over the edge's bands, a polar phonon's energy from the edge.", "A band edge's k is in the reciprocal vectors of the cell that is given.", "The remaining notes are on the crystal's structure and ground state.", "In a wide-gap oxide of Ti, V, Nb, Ta, Mo or W, the gap in r²SCAN is typically 0 to 15% below the measured edge of absorption, by our tests."], "caution": "Some of these results are doubtful; see the notes after them.", "structure": {"origin_choice": 2, "cell": {"a": 3.786, "b": 14.571, "c": 6.323}, "sites": [["Ba", "2a", 0.25, 0.25, 0.2118], ["Ti", "4e", 0.25, 0.538, 0.695], ["Ti", "4e", 0.25, 0.6284, 0.248], ["O", "2b", 0.25, 0.75, 0.1604], ["O", "4e", 0.25, 0.0104, 0.3485], ["O", "4e", 0.25, 0.0994, 0.7593], ["O", "4e", 0.25, 0.5956, 0.938], ["O", "4e", 0.25, 0.6511, 0.5431]], "relaxed_in": "r²SCAN", "starting_structure": "a calculated one from the Materials Project"}, "values": {"slope_at_300_K_meV_per_K": null, "zero_point_shift_meV": null, "shift_at_300_K_meV": null, "change_from_0_to_300_K_meV": null, "band_gap_at_300_K_in_r²SCAN_eV": null, "by_vibrations_at_a_fixed_lattice": {"slope_at_300_K_meV_per_K": -0.61, "zero_point_shift_meV": -617, "shift_at_300_K_meV": -712}, "valence_edge_at_a_fixed_lattice": {"at": "the zone-boundary point k = (0.5, 0.5, 0.5)", "slope_at_300_K_meV_per_K": 0.47, "zero_point_shift_meV": 362, "shift_at_300_K_meV": 437}, "conduction_edge_at_a_fixed_lattice": {"at": "Γ", "slope_at_300_K_meV_per_K": -0.14, "zero_point_shift_meV": -255, "shift_at_300_K_meV": -275}, "frohlich_coupling": {"hole": 5.9, "electron": 4.2}, "frohlich_binding_meV": {"hole": 434, "electron": 308}, "frohlich_mass_m_e": {"hole": 6.0, "electron": 3.0}, "mean_electronic_permittivity": 5.2, "mean_static_permittivity": 41.1, "mean_polar_phonon_meV": 75, "mean_phonon_meV": 46, "rms_displacement_along_one_axis_pm": {"O": {"0 K": 5.8, "300 K": 9.0}, "Ti": {"0 K": 3.9, "300 K": 7.0}, "Ba": {"0 K": 4.5, "300 K": 12.5}}}, "measured": ["Measured: static permittivity 40 (ceramic, approximate, microwave frequency).", "Measured: static permittivity 38 (ceramic, at 4.0 GHz).", "Measured: static permittivity 40 (ceramic, 298 K)."], "ground_state": {"method": "r²SCAN", "program": "our DFT code", "energy_above_hull_meV_per_atom": 9, "band_gap_eV": 3.23, "magnetic_order": "none"}, "notes_on_the_results": {"notes": ["Relaxed again for the vibrations, in the same cell, the atoms move by up to 0.01 Å.", "The crystal distorts, or has imaginary modes at rest or under a slight strain, in the learned potential PET-OMAD, which relaxes the structure in place of DFT.", "The thermal expansion is left out, since in the learned potential PET-MAD, which relaxes the structure in place of DFT, the crystal's phonons, averaged over its pulls and pushes, have an imaginary mode of 43i cm⁻¹.", "It may be unstable, or turn so under a slight strain, but a potential can also invent such a mode.", "Without the expansion there are no totals, and the values at a fixed lattice aren't those of a real crystal.", "Halving that mesh moves the shifts at 0 and 300 K by 7 and 5 meV, and the slope by 0.00 meV/K.", "Another valley lies close to the valence edge, and may shift differently.", "A hole couples so strongly that it may well trap itself, which this theory leaves out.", "A few long sound waves come out imaginary or next to zero from the interpolation, and the imaginary ones are left out.", "In VASP's runs for the vibrations, the gap between the wave vectors of the ground state's edges is 3.24 eV before any shift."]}, "run_times": {"this_property": ["Our DFT code, r²SCAN single point (28 atoms, 24 k-points): 21 s on 4 vCPUs (AMD EPYC).", "Our DFT code, r²SCAN DFPT permittivity and Born charges with their ground state (28 atoms, 24 k-points, further k-points of its own for the field's response): 24 s on 16 vCPUs (AMD EPYC).", "The learned potential PET-OMAD, relaxation, and quasi-harmonic phonons in supercells (28-atom unit cell): 15 min on 4 vCPUs (AMD EPYC).", "The learned potential PET-MAD, relaxation, and quasi-harmonic phonons in supercells (28-atom unit cell): 21 min on 4 vCPUs (AMD EPYC).", "Our DFT code, r²SCAN single point with band energies, 3 runs (28 atoms, 24 k-points, bands at 11 k-points): 18 to 22 s each on 4 vCPUs (AMD EPYC), summing to 61 s."]}}